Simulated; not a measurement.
{"formula": "CaCu0.5Rh1.5Si2", "space_group": "I4/mmm", "property": "random alloy", "of": {"alloy": "Ca(Cu1-xRhx)2Si2", "x": 0.75}, "method": {"name": "r²SCAN on a special quasirandom cell of 60 atoms, at 0 K and without the entropy of mixing", "program": "The DFT code, and icet 4.0 for the arrangement", "known_error": "We have no test on such alloys, and in our tests on eight alloys of two metals, the mixing energy missed the measured or fitted one by 17 meV per atom on average, and by 48 in Cu–Au."}, "notes": ["Neither end member was found to have moments, and the cell was calculated without spin.", "The distances are means over each shared site's 4 nearest atoms.", "The formation energy is relative to fcc Ca, fcc Cu, fcc Rh and diamond Si."], "structure": {"cell": {"a": 4.073, "c": 9.94}, "sites": [["Ca", "2a", 0, 0, 0], [{"Cu": 0.25, "Rh": 0.75}, "4d", 0, 0.5, 0.25], ["Si", "4e", 0, 0, 0.3746]], "relaxed_in": "r²SCAN", "starting_structure": "one between the relaxed CaCu2Si2 and CaRh2Si2, both begun in the structure of CaCu2Si2, which is a measured one from the Crystallography Open Database"}, "values": {"mixing_energy_meV_per_atom": 34.6, "interaction_parameter_eV_per_shared_site": 0.462, "formation_energy_eV_per_atom": -0.858, "density_g_per_cm3": 5.69, "volume_Å3_per_atom": 16.49, "volume_above_vegards_law_percent": 0.2, "mean_nearest_neighbour_distances_Å": {"Cu–Si": 2.39, "Rh–Si": 2.38}}, "ground_state": {"method": "r²SCAN", "program": "dft", "energy_above_hull_meV_per_atom": 35}, "notes_on_the_results": {"notes": ["The mixing energy takes the end members on the cell's own k-points, and would be 34.8 meV per atom with them on their usual meshes. In our tests on small cells of metals, the k-points left errors of up to 4 meV per atom in the mixing energy.", "The structure is the supercell's average, in CaCu2Si2's symmetry, and the atoms lie up to 0.07 Å from its sites. A learned potential took the relaxation's first steps, and DFT finished it."]}, "run_times": {"this_property": ["r²SCAN single point, 5 runs (5 atoms): from 7 s (128 k-points, spin-polarised) to 10 s (1,125 k-points) on 4 vCPUs (AMD EPYC), summing to 40 s.", "r²SCAN relaxation, 2 runs (5 atoms): 12 s (512 k-points, 6 steps) and 15 s (1,125 k-points, 5 steps) on 4 vCPUs (AMD EPYC).", "r²SCAN single point with band energies (5 atoms, 576 k-points, bands at 284 k-points): 16 s on 4 vCPUs (AMD EPYC).", "The learned potential PET-MAD, first guess at the structure, which DFT may not use (5 atoms): 9 s on 4 vCPUs (AMD EPYC).", "r²SCAN single point, 7 runs (5 atoms): from 3 s (400 k-points, light settings) to 27 s (1,200 k-points) on 4 vCPUs (AMD EPYC), summing to 60 s.", "r²SCAN single point (60 atoms, 100 k-points): 2.5 min on 16 vCPUs (Intel Xeon).", "r²SCAN relaxation, 2 runs (5 atoms): 5 s (512 k-points, 6 steps) and 7 s (1,125 k-points, 5 steps) on 4 vCPUs (AMD EPYC).", "r²SCAN relaxation (60 atoms, 48 k-points, 4 steps): 3.6 min on 16 vCPUs (Intel Xeon).", "r²SCAN single point with band energies (5 atoms, 512 k-points, bands at 284 k-points): 7 s on 4 vCPUs (AMD EPYC).", "The learned potential PET-MAD, relaxations of the shaken end members, with the choice of their supercell (60 atoms): 39 s on 4 vCPUs (AMD EPYC).", "icet and the learned potential PET-MAD, search for a special quasirandom structure, and its relaxation to start DFT from (60 atoms): 30 s on 4 vCPUs (AMD EPYC).", "Together these used 1.9 vCPU-hours.", "Its runs, timed or not, include those on its pure end members."]}}